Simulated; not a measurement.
{"formula": "V6FePt", "space_group": "Amm2", "property": "relaxed structure and formation energy", "method": {"name": "r²SCAN", "program": "dft", "known_error": "On magnetic metals in our tests, it missed measured formation enthalpies by 0.08 eV per atom and volumes by 2% on average. Its competing phases and elements may have used any of our builds. Put on one zero, their energies agreed within 0.13 meV per atom in nine of ten, but about one magnetic run in fifty ended in another state."}, "notes": ["A learned potential took the relaxation's first steps, and DFT finished it. No distortion of lower symmetry was looked for, except any that an order of spins or orbitals brings, so the crystal may be unstable against one.", "The values with spin–orbit coupling rest on a further run, with no atom moved and the spins started along c. All the others leave it out.", "The hull is built from a list of measured and predicted phases of these elements, in the same method. Most of those were relaxed by a learned potential and then loosely by DFT, which in a few left the potential's cell as it was.", "In our tests the cohesive energies of 22 transition metals missed by 0.4 eV per atom on average, and a compound carries its elements' errors in proportion.", "The states at the Fermi level are averaged over about 0.1 eV.", "A label such as V1 counts that element's sites, in the structure's order.", "The formation energy is relative to bcc V, ferromagnetic bcc Fe and fcc Pt.", "r²SCAN puts the magnetic metals Cr, Fe and Co too low in energy beside many of their compounds, so one that has been made can seem unstable, most of all where that element is among its competing phases. In our tests, the formation energies of CoSb, Co₂P, Zr₂Co, HfCo₂, FeGe, FeSi and Cr₃Si lay about 0.1 to 0.2 eV per atom above measured ones, but those of Pt's alloys with Cr or Fe (CrPt₃, FePt, FePt₃ and Fe₃Pt) lay about as far below.", "r²SCAN can give a metal moments that are too large, or that the real one lacks, and can choose the wrong order."], "caution": "Some of these results are doubtful; see the notes after them.", "values": {"formation_energy_eV_per_atom": -0.23, "energy_above_hull_meV_per_atom": 81, "cohesive_energy_eV_per_atom": 5.03, "band_gap_eV": 0.0, "states_at_fermi_level_per_eV_per_atom": 0.72, "unenhanced_sommerfeld_coefficient_mJ_per_K2_per_mol_of_atoms": 1.71, "density_g_per_cm3": 8.7, "volume_Å3_per_atom": 13.28, "magnetic_order": "ferrimagnetic", "kind_of_order_is_decided_in_this_method": true, "net_moment_μB_per_formula_unit": 1.47, "formation_energy_with_spin_orbit_eV_per_atom": -0.233, "band_gap_with_spin_orbit_eV": 0.0, "states_at_fermi_level_with_spin_orbit_per_eV_per_atom": 0.73, "dimensions_of_bonding": 3, "is_polar": true, "nearest_neighbours_Å": {"V–Fe": 2.51, "V–V": 2.52, "V–Pt": 2.6}, "neighbours": {"V1": "12 V at 2.52 to 3.04 Å and 2 Pt at 2.60 Å", "V2": "2 Fe at 2.51 Å and 12 V (6 at 2.52 to 2.56 and 6 at 2.96 to 3.04 Å)", "V3": "10 V at 2.55 to 3.04 Å, 2 Pt at 2.64 Å and 2 Fe at 2.87 and 3.05 Å", "V4": "10 V (6 at 2.55 to 2.61 and 4 at 2.96 to 3.04 Å), 2 Fe at 2.58 Å and 2 Pt at 2.95 and 2.97 Å", "Fe": "10 V at 2.51 to 3.05 Å, 2 Pt at 2.66 Å and 2 Fe at 3.04 Å", "Pt": "10 V at 2.60 to 2.97 Å, 2 Fe at 2.66 Å and 2 Pt at 3.04 Å"}, "lowest_mixture_of_other_formulas": [{"formula": "V13Pt3", "space_group": "Fm-3", "share_of_atoms": 0.667, "formation_energy_eV_per_atom": -0.419, "structure_is_from": "our own calculations"}, {"formula": "V3Fe", "space_group": "P4/mmm", "share_of_atoms": 0.233, "formation_energy_eV_per_atom": -0.085, "structure_is_by_analogy": true}, {"formula": "VFe2", "space_group": "I4/mmm", "share_of_atoms": 0.1, "formation_energy_eV_per_atom": -0.127, "structure_is_by_analogy": true}], "energy_above_that_mixture_meV_per_atom": 81}, "structure": {"cell": {"a": 3.035, "b": 8.433, "c": 8.302}, "sites": [["V", "2a", 0, 0, 0], ["V", "2b", 0.5, 0, 0.2423], ["V", "4d", 0, 0.2443, 0.2418], ["V", "4e", 0.5, 0.2476, 0.495], ["Fe", "2a", 0, 0, 0.4824], ["Pt", "2b", 0.5, 0, 0.7453]], "relaxed_in": "r²SCAN", "before_relaxation": {"source": "a calculated one from the Alexandria database", "space_group": "Amm2", "cell": {"a": 3.023, "b": 8.433, "c": 8.317}, "sites": [["V", "2a", 0, 0, 0], ["V", "2b", 0.5, 0, 0.2433], ["V", "4d", 0, 0.2435, 0.2408], ["V", "4e", 0.5, 0.246, 0.4939], ["Fe", "2a", 0, 0, 0.4766], ["Pt", "2b", 0.5, 0, 0.7443]]}}, "notes_on_the_results": {"notes": ["Another structure of this formula, one built by analogy with a form of V₆FeNi, in space group Pm-3, lies 66 meV per atom below the crystal. That structure has a formation energy of −0.296 eV per atom and 13.1 Å³ per atom, and is listed with 8 atoms in its primitive cell. On its own mesh of k-points, that structure's gap is zero in r²SCAN."]}, "run_times": {"relaxation_and_ground_state": ["The learned potential PET-OMat, first guess at the structure, which DFT may not use (8 atoms): 10 s on 4 vCPUs (Intel Xeon).", "r²SCAN single point (8 atoms, 80 k-points, spin-polarised): 90 s on 4 vCPUs (Intel Xeon).", "r²SCAN relaxation, 4 runs (spin-polarised): from 26 s (8 atoms, 350 k-points, 6 steps) to 52 s (16 atoms, 192 k-points, 6 steps) on 16 vCPUs (Intel Xeon), summing to 2.7 min.", "r²SCAN single point, 16 runs (8 atoms, light settings): from 28 s (448 k-points, spin-polarised) to 67 s (400 k-points, spin-polarised) on 4 vCPUs (Intel Xeon), summing to 12 min.", "r²SCAN single point, 39 runs (spin-polarised): from 16 s (8 atoms, 400 k-points, light settings) to 2.0 min (16 atoms, 256 k-points, light settings) on 16 vCPUs (Intel Xeon), summing to 26 min.", "r²SCAN single point with band energies (8 atoms, 800 k-points, bands at 347 k-points, spin-polarised): 45 s on 16 vCPUs (Intel Xeon).", "r²SCAN single point with density of states (8 atoms, 216 k-points, 1,728-point k-mesh for the density of states, spin-polarised): 29 s on 16 vCPUs (Intel Xeon).", "r²SCAN+SOC single point with density of states (8 atoms, 216 k-points, 1,728-point k-mesh for the density of states): 53 s on 16 vCPUs (Intel Xeon).", "Together these used 9.1 vCPU-hours."]}}